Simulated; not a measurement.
{"formula": "RhPd5Al6", "space_group": "Cmmm", "property": "optical response and colour of a metal", "method": {"name": "r²SCAN", "program": "dft", "known_error": "In our tests on 21 metals, its reflectance near 633 nm missed the measured one by 4 percentage points in the median, but by 19 to 28 in copper, TiN and AuAl₂, and in an earlier test by 38 in VN."}, "notes": ["The spectrum is that of independent particles, without local fields or spin–orbit coupling. The free electrons' damping isn't calculated, but taken as 0.1 eV. The transitions between bands are smeared by 0.1 eV, and their lifetimes, which would smooth peaks and dips, are left out.", "A reflectance is a flat surface's at normal incidence, and the colour is that of its mirror reflection in daylight. They and ε are means over polarisations. The film is free-standing and has that mean ε, and the sunlight is AM1.5G. The sphere is far smaller than the wavelength, and a value for a range is a mean over photon energy. The dip is the lowest clear local minimum from 390 to 750 nm, and its place is only rough.", "The lowest plasmon is taken as the first energy at which ε₁ rises through zero with an ε₂ under 2, or under 5 if that zero is sharp. The strongest peak of energy loss can lie far higher. Over 8 eV ε₁ often grazes zero, so the plasmon can be many eV wide, and another zero could have counted. Its energy hasn't been tested against measurement."], "structure": {"cell": {"a": 4.298, "b": 12.91, "c": 6.077}, "sites": [["Rh", "2a", 0, 0, 0], ["Pd", "2d", 0, 0, 0.5], ["Pd", "4i", 0, 0.3331, 0], ["Pd", "4j", 0, 0.3319, 0.5], ["Al", "4l", 0, 0.5, 0.2455], ["Al", "8n", 0, 0.1644, 0.2478]], "relaxed_in": "r²SCAN", "starting_structure": "a calculated one from the Alexandria database"}, "values": {"unscreened_plasma_energy_of_free_electrons_eV": 6.82, "least_unscreened_plasma_energy_over_polarisations_eV": 6.65, "polarisation_of_plasmon_and_onset": "none, as they are those of the mean ε", "lowest_plasmon_eV": 18.95, "interband_onset_eV": null, "reflectance_percent": {"450 nm": 22, "550 nm": 45, "633 nm": 77, "650 nm": 81}, "permittivity_at_633_nm": {"ε1": -6.7, "ε2": 2.8}, "dip_in_reflectance": {"wavelength_nm": 460, "reflectance_percent": 22}, "interband_ε2": {"0.5 eV": 59, "0.75 eV": 17, "1 eV": 7.1, "1.25 eV": 3.3, "1.5 eV": 2.0, "2 eV": 2.4, "3 eV": 6.5, "5 eV": 5.2}, "plasmonic_quality_−ε1/ε2_at_633_nm": 2.3, "colour_CIELAB": {"L*": 75, "a*": 18, "b*": 34, "C*": 38}, "sunlight_absorbed_by_an_opaque_piece_percent": 28, "daylight_through_a_10_nm_film_percent": 67, "width_of_hyperbolic_range_eV": 0.0, "absorption_of_a_small_sphere_in_water_um2_per_um3": {"400 to 700 nm": 34, "700 to 1350 nm": 1.8}, "mean_interband_ε2_from_800_to_2500_nm": 12}, "ground_state": {"method": "r²SCAN", "program": "dft", "energy_above_hull_meV_per_atom": 49, "magnetic_order": "none"}, "notes_on_the_results": {"notes": ["The free electrons' plasma energy is 6.82 eV (7.1 along a, 6.7 along b and 6.6 along c). The mean ε₁ first rises through zero at 2.46 eV, but with an ε₂ of 3.8 that is too damped to count as a plasmon. With such a loss a zero counts only if its width is under a fifth of its energy, and this one's width is 0.78 eV. The lowest zero that is sharp, or has little loss, is the plasmon at 18.95 eV.", "Up to 8 eV, the mean ε₂ of the transitions between bands has local peaks of 9.8 at 3.6 eV and 7.2 at 5.7 eV. It is already over 1 at 0.3 eV, the lowest energy that is looked at, so no onset is given. A clear window, in which it stays under 1 just above the plasmon, is looked for only where the plasmon lies under 5 eV.", "At 633 nm, depending on the polarisation, it reflects 79% along a, 77% along b and 74% along c, a contrast of 4 points by the unrounded values.", "Between 0.5 and 5 eV, a small sphere of it in water absorbs with its most prominent peak at 2.15 eV, where its cross-section for each volume is 70 μm² per μm³ and ε is −3.8 + 3.1i for the polarisation that absorbs most. The sphere's plasmon needs ε₁ near −3.5 and a small ε₂.", "From 4.07 eV to 4.15 eV, ε₁ is negative for one polarisation and positive for another. But to count as hyperbolic it has to be larger in size than ε₂ in both, and no such range is 0.05 eV wide. Within that stretch it comes nearest at 4.11 eV, where ε is 0.00 + 8.8i along a, −0.17 + 8.7i along b and 0.20 + 9.0i along c."]}, "run_times": {"this_property": ["r²SCAN single point with independent-particle optics (12 atoms, 360 k-points, 180-point k-mesh for the optics, 148 bands, k·p interpolation between the k-points): 2.0 min on 4 vCPUs (AMD EPYC)."]}}